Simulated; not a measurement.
{"defect": "a regular Si atom, as a place where a carrier may trap itself", "place": "2.9 Å into the amorphous SiO₂ from interface 3, the second interface of SiO₂ with HfO₂", "stack": "HfO₂/nitrided SiO₂ on Si(001)", "series": ["regular sites of one stack as traps, in a stack of HfO₂/nitrided SiO₂ on Si(001)"], "model": "The clean cell has 291 atoms and is 10.9 × 10.9 Å in the plane. It repeats 16 Å of Si, 6 Å of amorphous SiO₂, 11 Å of amorphous HfO₂ and 6 Å of amorphous SiO₂, with no vacuum. The cell is a periodic stack of 16 Å of Si(001), at its own r²SCAN lattice in the plane, and 11 Å of amorphous HfO₂, of about 9.5 g/cm³, with 6 Å of amorphous SiO₂ between them on each side. Each SiO₂ layer was melted with four N atoms (3.4×10¹⁴ cm⁻²) among its 14 Si, and all ended within about 2 Å of the HfO₂, bonded to both Si and Hf. The band edges are taken as the pure oxides'. The channel's two faces have 24 Si–O and 4 Si–H bonds, and 2 Si–Si between their own atoms. The film has just enough oxygen to close every shell. The learned potentials NEP89 and PET-MAD melted the film and cooled it over about 160 ps, with restraints that kept the faces' chosen bonds, the layers and a small dipole, and kept it from crystallising. It was chosen from several such quenches for a clean gap and a weak field in the channel, in r²SCAN. r²SCAN made and undid 72 defects in it, to let it settle, and relaxed its atoms and its period. A real interface has many local structures, and this is only one model.", "method": "Plane-wave PAW DFT in our DFT code, with waves that fade out about a cutoff of 510 eV and end at 561, the one k-point (¼, ¼, ¼) and 0.01 eV of Gaussian smearing. The meta-GGA r²SCAN and the screened hybrid HSE06 each relaxed all the atoms, at a fixed lattice. The learned potential PET-MAD, which knows no charge, relaxed 40 starts near this site and proposed 6 forms. Rough neutral single points, and then the relaxed states' orbitals, suggested which charges could be stable with the Fermi level between about -1.6 and 2.7 eV on HSE06's scale below. No charge past ±4 was tried, nor past ±2 in a cell that differs from the clean one only by an O atom or an added H. r²SCAN relaxed the likeliest forms, and some that were built by rule, with the charge 0 or −1. In each charge that it held, it also relaxed any new form among the lowest two that another learned potential found from those forms and 32 or more distortions. That search had two rounds, whose starts and forms are counted together, repeats included. The second had more and other distortions, and handed up to twice as many forms to r²SCAN. HSE06 relaxed the lowest of them and further starts, with the charge 0 or −1. Each charge's lowest state was then solved again, in every functional, with a free spin and a search for lower electronic states. A charge counts only if it stays at the defect. Its periodic images are removed by this study's own solution of Komsa and Pasquarello's model, with a Gaussian charge and a fitted dipole between layers of calculated permittivity, lined up at the far atoms. As a check, HSE06 relaxed each state again in a cell of twice the area, without that search. A layer's band edges are calculated apart, in the same functional on a k-mesh, and lined up by the potential at its inner atoms. They are the bulk material's, and lack a thin layer's confinement, though a monolayer's are those of the lone sheet. A crystal's have r²SCAN's shift from spin–orbit coupling, which nothing else has, and a glass's lie in the tails of its bands. No energy has vibrations or temperature.", "known_errors": "Against 10 measured levels of dangling bonds at Si and SiC under SiO₂, HSE06 was 0.58 eV off on average (28% of the gap). That failed our check, as it did no better between like cases than predicting no change. On Si its +1/0 levels were on average 0.31 eV too low (28%), and its 0/−1 levels 0.13 eV too high (12%). On SiC those of a C adatom over a second-layer C, which may not be the measured centre, were 2.01 eV too high (62%). Against 46 measured levels of main-group defects in bulk crystals, placed in the middle of such stacks' channels, HSE06 gave a value for 43, and was 0.13 eV off on average (7% of the gap). That missed our marks, but beat predicting no change between like cases. Against 24 measured levels of transition metals placed likewise, HSE06 was 0.18 eV off on average (13% of the gap). That passed our check. Against 9 measured levels in insulators, which are less surely assigned, HSE06 gave a value for 7, and was 0.54 eV off on average (8% of the insulator's calculated gap), mostly too low. That missed our marks, but beat predicting no change between like cases. Against 36 measured valence offsets at insulators, HSE06 was 0.73 eV off on average (36% of their size), mostly too low. That missed our marks, but beat predicting no change between like cases. HSE06's isotropic hyperfine couplings were a median of 22% from 9 measured ones. That missed our marks, but beat predicting no change between like cases. A 4×4 k-mesh moved r²SCAN's formation energies of seven defects by up to 0.03 eV (about 1%) in a stack on Si that is 12 Å wide, and a Si vacancy's by 0.18 eV (about 5%) in one of 11 Å. The search for forms had one round unless the method says two, and it can miss a lower one, above all in a glass. After one round, a harder search put some charge over 0.1 eV lower in r²SCAN in 18 of 70 random defects, by 0.55 eV on average (19% of those formation energies) and up to 1.3. After two, a third round did so in 8 of 50 others, by 0.47 eV on average (23% of those formation energies) and up to 1.0. A state with fewer than two unpaired electrons had our DFT code's light search for lower electronic states, and its standard one lowered none of 180 such states. In 139 defects, VASP's r²SCAN levels on the same structures differed by 0.02 eV on average (0.8% of the first layer's HSE06 gap).", "notes": ["The clean stack has this site as it stands, so the formation energies are only those of charging or reshaping it.", "None of the other charges that were tried gave HSE06 a deep level in that range. This cell can't show a shallow level.", "The defect may have further levels in its own layer's wider gap, since a charge whose orbital lies in the bands of Si can't be kept on it here."], "conventions": "Edges, levels and orbitals count from each functional's own valence edge of Si, where that layer comes nearest to the defect. A formation energy has the Fermi level there. Atoms keep their numbers in the clean stack. The near atoms' places count from the defect's centre, with z across the layers. Each is at its periodic image nearest that, so a bond may cross the cell's edge. An IAO charge is an atom's charge in our DFT code's intrinsic atomic orbitals.", "the_site_in_the_clean_stack_in_HSE06": {"atoms": [{"atom": "Si264", "bonds_angstrom": ["O 1.579", "O 1.597", "O 1.638", "O 1.651"], "bond_angles_degrees": [97.8, 107.5, 107.9, 110.3, 112.3, 120.6], "iao_charge": 1.79}]}, "band_edges_eV": {"HSE06": {"Si": {"valence": 0.0, "conduction": 1.13}, "amorphous HfO₂": {"valence": -3.13, "conduction": 2.42}, "amorphous SiO₂": {"valence": -3.82, "conduction": 3.65}}, "HISS": {"Si": {"valence": 0.0, "conduction": 1.41}, "amorphous HfO₂": {"valence": -3.52, "conduction": 2.84}, "amorphous SiO₂": {"valence": -4.34, "conduction": 4.2}}, "TASK": {"Si": {"valence": 0.0, "conduction": 1.0}, "amorphous HfO₂": {"valence": -2.89, "conduction": 2.43}, "amorphous SiO₂": {"valence": -3.59, "conduction": 4.9}}, "r²SCAN": {"Si": {"valence": 0.0, "conduction": 0.76}, "amorphous HfO₂": {"valence": -2.6, "conduction": 1.85}, "amorphous SiO₂": {"valence": -3.21, "conduction": 3.15}}, "G₀W₀ from HSE06, in the bulk crystal, on HSE06's scale, with no like correction to the defect's levels": {"known_error": "G₀W₀'s edges aren't shown to be better than the hybrids'. It has no vertex terms or vibrations, its gap of Si is 1.41 eV, or 26% over the 1.12 measured at room temperature, and a start from r²SCAN made seven crystals' gaps 6 to 15% narrower.", "Si": {"valence": -0.55, "conduction": 0.86}}}, "lowest held charges as the Fermi level rises through the gap of Si": {"HSE06": ["0"], "HISS": ["0"], "TASK": ["0"], "r²SCAN": ["0"]}, "charge_states": [{"charge": "0", "formation_energy_eV": {"HSE06": 0.0, "HISS": 0.0, "r²SCAN": 0.0}, "in_HSE06": {"net_spin_moment_mu_B": 0, "atoms": [{"atom": "Si264", "bonds_angstrom": {"O168": 1.579, "O141": 1.597, "O165": 1.638, "O206": 1.651}, "bond_angles_degrees": [97.8, 107.4, 107.9, 110.3, 112.3, 120.6], "iao_charge": 1.79, "iao_charge_in_the_clean_stack": 1.79}], "largest_move_of_a_host_atom_angstrom": {"within 5 Å": 0.0, "beyond": 0.0}, "included_correction_for_periodic_images_eV": 0.0, "near_atoms_angstrom": {"Si264": [0.0, 0.0, 0.0], "O168": [0.05, -0.98, 1.24], "O141": [1.17, 1.07, 0.19], "O165": [0.1, -0.58, -1.53], "O206": [-1.46, 0.76, -0.14], "Si157": [1.64, 2.13, -0.94], "Hf240": [-1.31, 0.52, -2.62], "Si234": [-2.05, 2.03, 0.77], "Si242": [0.24, -2.45, 1.87], "O282": [0.59, 2.12, -2.2], "O111": [-1.27, 1.97, 2.17], "H114": [2.12, -0.54, 2.4], "O178": [0.46, -3.14, -0.99], "Hf192": [1.51, -2.17, -2.37], "O156": [-0.89, -3.38, 1.23], "O241": [-1.78, 3.29, -0.2], "O289": [1.76, -2.95, 1.65]}}, "change of HSE06's formation energy in a cell of twice the area, eV": 0.0}], "charges_tried_and_not_held": {"HSE06": {"−1": "an electron lay in the stack's own empty states, wholly or in part"}, "r²SCAN": {"−1": "the charge or a change of bonds went elsewhere in the stack"}}, "run_times": ["r²SCAN relaxation in our DFT code (291 atoms): 240 s on 16 vCPUs (AMD EPYC).", "search of the defect's forms with the learned potential PET-MAD, 2 runs (291 atoms): 219 to 390 s each on 16 vCPUs (AMD EPYC).", "r²SCAN single point with a search for lower states in our DFT code (291 atoms): 420 s on 32 vCPUs (AMD EPYC).", "r²SCAN rough single points on the proposed forms in our DFT code (291 atoms): 128 s on 16 vCPUs (AMD EPYC).", "r²SCAN relaxation in our DFT code, 3 runs (291 atoms): 13 to 81 s each on one H100.", "relaxations with a learned potential, and not DFT, 2 runs (291 atoms): 10 to 14 s each on one shared H100.", "r²SCAN single point with a search for lower states in our DFT code (291 atoms): 31 s on one H100.", "HSE06 relaxation in our DFT code (291 atoms): 523 s on 32 vCPUs (AMD EPYC).", "HSE06 single point with a search for lower states in our DFT code (291 atoms): 76 s on one H200.", "HSE06 relaxation in our DFT code, 3 runs (291 to 582 atoms): 31 to 104 s each on one H100.", "HSE06 single point with a search for lower states in our DFT code (291 atoms): 75 s on one H100.", "HISS single point with a search for lower states in our DFT code (291 atoms): 103 s on one H100.", "HISS single point with a search for lower states in our DFT code (291 atoms): 112 s on one H200.", "TASK single point with a search for lower states in our DFT code (291 atoms): 34 s on one H100.", "TASK single point with a search for lower states in our DFT code (291 atoms): 622 s on 32 vCPUs (AMD EPYC).", "HSE06 relaxation in our DFT code (582 atoms): 94 s on one H200."]}